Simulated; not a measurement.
{"material": "amorphous SiO₂/largely crystalline HfO₂ with an oxide layer of 75% Ba and 25% Ga", "family": "dipole layers between amorphous silica and largely crystalline hafnia", "design": {"dopant": "Ba", "codopant": "Ga", "share": 25}, "added_cations_1e14_per_cm2": {"Ba": 5.44, "Ga": 1.81}, "method": "Learned potentials made this structure. NEP89 quenched the two films, and PET-MAD relaxed them, and then, with every mass set to 25 u, melted the middle of the stack at 5000 K, held it at 3200 K for 4.5 ps, cooled it to 1400 K in 9 ps and then to 100 K, and relaxed it. r²SCAN at 500 eV (PAW, Γ point, dipole correction) then relaxed it for up to 12 steps, towards 0.12 eV/Å. Atoms tagged 0 stayed where the potentials put them, and those tagged 2 moved as one body. The undoped stacks' and crystalline oxides' values were calculated beforehand in the DFT code, with the same PAW files. A threshold shift is the vacuum step of a blank, which is the same stack with a layer of HfO₂, less this stack's.", "check_against_measurements": "This method missed its check: for six elements, differences between mean shifts were 0.32 V off, where 0.25 was allowed and predicting no change gives 0.44. That supports a large change's direction, and not its size. The other quantities are unchecked. No measured shift was compared for Ba. No measured shift was compared for Ga.", "limits": "There is no silicon channel, gate metal or fixed charge, and the layer was put at the interface by hand. The potentials have no explicit long-range electrostatics. PET-MAD's energies favour large dipoles more than r²SCAN's do, so it probably exaggerates differences between layers. The slab's free faces can set its gap. The melt's height is fixed by an assumed volume for each oxide, which the added thickness mostly repeats.", "note": "This is one small glass. Its step scatters from glass to glass by 0.6 to 1.2 V, depending on the layer, so only the mean of many is a prediction. A state's shares are as the DFT code divides it among the atoms, and another division would give other shares.", "zero_of_the_shifts": "The blank only adds HfO₂ to HfO₂, which should shift nothing, yet its vacuum step lies 0.26 ± 0.05 V from that of the stack with no layer, for an unknown cause. So the zero of these shifts is unsure by about that much, and those from the blank were mostly more negative than the measured ones.", "threshold_shift_of_all_cells_V": {"mean": -0.986, "standard_error": 0.088, "cells": 128, "mean_from_the_stack_with_no_layer": -0.721}, "r2SCAN": {"vacuum_step_hafnia_less_silica_eV": 0.284, "slab_gap_eV": 4.18, "highest_filled_state_shares": {"Si": 0.02, "O": 0.94, "Hf": 0.01, "Ba": 0.03, "Ga": 0.0}, "lowest_empty_state_shares": {"Si": 0.05, "O": 0.53, "Hf": 0.08, "Ba": 0.09, "Ga": 0.26}, "threshold_shift_V": -0.68, "largest_force_left_eV_per_angstrom": 0.117, "dopants": {"Ba": {"effective_coordination_number": 5.93, "oxygen_bond_angstrom": 2.737, "share_of_its_oxygens_on_Si": 0.75, "share_of_its_oxygens_on_Hf": 0.47}, "Ga": {"effective_coordination_number": 3.91, "oxygen_bond_angstrom": 1.862, "share_of_its_oxygens_on_Si": 0.57, "share_of_its_oxygens_on_Hf": 0.43}}, "Si_O_Si_bridges": 38, "oxygens_on_one_Si": 20, "O_O_bonds": 0}, "structure_from_the_learned_potentials": {"cell_angstrom": [10.5, 10.5, 30.0], "elements": "Si O O Si Si Si Si O O Si Si O Si O O O O O O Si O O Si O O O O Si O Si O Si O O O O O O Si O O O Si O Si O Si Si O Si O Si Si O O Si O O O O O O O Si O Si O O O O O O O O O O Hf O O O O O O Hf Hf O Hf Hf Hf Hf O Hf O O Hf Hf Hf O O O O O O Hf Hf O O O O O O O Hf O O Hf O O O O O Hf O Hf O O O O O O O Hf O Hf O Hf Hf O O O Hf O Hf Hf Ba Ga O Ba O O O Ga O Ba O O O Ba O Ba Ba", "tags": "11100111110010101000110110011010100010101011100001110010100110110111010111121121121111111211121121112122112111212211122121112212122112112111221111111111111111111", "positions_angstrom": [[0.168, 3.248, 12.443], [4.528, 5.368, 14.086], [2.74, 0.361, 11.639], [3.596, 3.694, 6.414], [5.059, 10.08, 8.234], [6.863, 6.807, 13.209], [10.074, 8.948, 16.63], [0.06, 1.971, 11.454], [9.459, 3.4, 13.586], [1.945, 9.543, 12.072], [6.963, 6.134, 8.001], [6.933, 4.547, 8.292], [9.932, 0.498, 11.181], [4.485, 0.013, 5.023], [5.553, 7.793, 13.562], [4.47, 0.942, 7.537], [1.543, 3.184, 13.275], [0.477, 1.61, 7.68], [4.698, 9.013, 7.086], [1.615, 8.083, 6.872], [0.183, 5.991, 17.52], [10.214, 5.821, 9.146], [4.222, 6.594, 6.366], [0.306, 4.563, 11.418], [8.179, 3.731, 10.52], [10.227, 4.294, 7.023], [6.672, 10.283, 8.4], [4.091, 0.834, 10.891], [3.317, 3.364, 15.392], [5.058, 1.201, 6.02], [7.522, 5.856, 14.304], [3.952, 9.093, 5.622], [10.03, 0.056, 9.569], [4.401, 7.62, 5.086], [2.312, 8.982, 5.663], [0.42, 6.954, 6.8], [1.076, 8.392, 16.424], [8.428, 6.353, 7.298], [4.53, 3.329, 9.428], [5.656, 6.439, 7.109], [2.138, 5.931, 10.02], [4.059, 3.789, 7.961], [6.327, 2.068, 16.14], [3.599, 2.24, 10.184], [7.391, 3.314, 9.243], [4.502, 2.638, 5.57], [7.608, 0.792, 7.501], [0.862, 3.185, 7.498], [8.03, 2.126, 8.372], [5.555, 6.102, 10.542], [0.343, 9.909, 12.084], [0.856, 4.954, 9.929], [9.959, 5.845, 7.539], [2.048, 3.235, 6.397], [8.452, 0.456, 11.773], [10.395, 0.1, 7.934], [6.628, 6.798, 9.467], [1.39, 3.783, 8.924], [3.802, 5.15, 5.765], [4.431, 10.112, 9.72], [5.351, 0.853, 11.855], [8.996, 0.065, 7.072], [2.643, 6.5, 12.5], [4.636, 4.294, 15.247], [0.916, 9.347, 7.673], [2.815, 6.998, 11.001], [5.953, 2.58, 9.571], [4.785, 4.723, 10.243], [6.688, 1.162, 6.185], [2.074, 8.434, 10.872], [2.917, 7.122, 7.281], [6.363, 5.894, 11.913], [2.462, 4.781, 17.807], [2.982, 10.145, 18.287], [9.103, 10.136, 20.326], [6.811, 0.294, 24.977], [7.688, 3.156, 18.947], [1.082, 1.966, 18.186], [8.741, 6.07, 23.337], [1.652, 3.415, 20.227], [5.793, 3.155, 15.005], [10.005, 4.029, 22.595], [7.97, 7.87, 12.672], [2.751, 1.423, 19.426], [2.1, 6.704, 16.87], [10.422, 5.406, 20.018], [5.021, 9.297, 17.274], [5.504, 6.666, 20.318], [0.255, 2.429, 21.603], [5.339, 5.87, 23.846], [9.303, 7.496, 21.116], [5.604, 2.402, 22.093], [6.672, 2.117, 20.374], [3.651, 9.461, 23.805], [7.078, 10.497, 20.166], [10.389, 5.952, 22.068], [7.678, 7.648, 22.631], [3.468, 10.426, 20.839], [3.998, 2.431, 20.841], [3.798, 7.63, 21.441], [6.723, 4.871, 24.82], [3.674, 7.883, 16.062], [0.443, 7.571, 23.101], [5.571, 9.912, 23.786], [3.043, 8.687, 19.795], [6.714, 8.356, 20.878], [7.485, 2.736, 22.887], [6.315, 6.082, 22.094], [9.597, 2.729, 19.85], [1.067, 8.58, 20.486], [2.063, 2.533, 22.721], [4.039, 5.157, 20.142], [2.815, 0.605, 22.549], [6.137, 7.94, 23.957], [2.036, 7.252, 18.8], [0.033, 7.269, 19.246], [6.257, 2.925, 17.527], [6.456, 0.326, 22.169], [4.697, 4.157, 22.823], [10.222, 0.057, 16.92], [3.584, 6.601, 24.349], [2.991, 4.16, 21.621], [3.779, 2.395, 18.085], [9.981, 0.795, 18.842], [8.62, 9.327, 23.248], [9.964, 0.862, 22.692], [6.463, 5.043, 19.199], [8.976, 2.457, 24.926], [0.553, 3.373, 15.993], [1.912, 5.696, 22.314], [4.531, 1.347, 23.373], [0.576, 4.076, 18.359], [8.992, 3.785, 17.428], [8.253, 0.986, 23.807], [4.677, 7.779, 18.809], [10.279, 9.371, 21.939], [8.377, 4.113, 24.022], [8.06, 1.145, 18.509], [0.982, 0.793, 20.534], [5.721, 10.184, 18.874], [2.534, 7.729, 23.104], [1.53, 9.66, 22.853], [4.437, 4.2, 18.33], [3.674, 7.23, 14.096], [2.198, 0.94, 15.944], [9.295, 3.101, 15.562], [9.397, 8.38, 18.032], [6.94, 3.003, 12.499], [4.401, 7.241, 10.638], [9.233, 8.488, 15.35], [4.935, 5.119, 16.632], [1.774, 4.125, 14.8], [5.493, 0.666, 16.118], [7.656, 6.361, 16.762], [1.894, 5.959, 14.966], [6.527, 8.543, 16.474], [7.878, 1.887, 15.55], [7.378, 9.887, 14.456], [2.449, 8.948, 13.493], [6.81, 9.325, 10.937], [10.32, 7.129, 13.395]]}, "structure_after_r2SCAN": {"cell_angstrom": [10.5, 10.5, 30.0], "elements": "Si O O Si Si Si Si O O Si Si O Si O O O O O O Si O O Si O O O O Si O Si O Si O O O O O O Si O O O Si O Si O Si Si O Si O Si Si O O Si O O O O O O O Si O Si O O O O O O O O O O Hf O O O O O O Hf Hf O Hf Hf Hf Hf O Hf O O Hf Hf Hf O O O O O O Hf Hf O O O O O O O Hf O O Hf O O O O O Hf O Hf O O O O O O O Hf O Hf O Hf Hf O O O Hf O Hf Hf Ba Ga O Ba O O O Ga O Ba O O O Ba O Ba Ba", "tags": "11100111110010101000110110011010100010101011100001110010100110110111010111121121121111111211121121112122112111212211122121112212122112112111221111111111111111111", "positions_angstrom": [[0.379, 3.234, 12.383], [4.788, 5.288, 14.038], [2.81, 0.325, 11.676], [3.596, 3.694, 6.414], [5.059, 10.08, 8.234], [7.002, 6.764, 13.156], [10.447, 8.604, 16.728], [0.162, 1.954, 11.423], [9.741, 3.444, 13.575], [2.014, 9.505, 12.126], [6.963, 6.134, 8.001], [6.933, 4.547, 8.292], [10.02, 0.477, 11.191], [4.485, 0.013, 5.023], [5.691, 7.74, 13.487], [4.47, 0.942, 7.537], [1.819, 3.222, 13.082], [0.477, 1.61, 7.68], [4.698, 9.013, 7.086], [1.615, 8.083, 6.872], [0.678, 5.662, 17.45], [10.238, 5.84, 9.137], [4.222, 6.594, 6.366], [0.376, 4.562, 11.372], [8.254, 3.744, 10.471], [10.227, 4.294, 7.023], [6.672, 10.283, 8.4], [4.118, 0.83, 10.884], [3.657, 3.192, 15.217], [5.058, 1.201, 6.02], [7.715, 5.798, 14.209], [3.952, 9.093, 5.622], [10.069, 0.047, 9.576], [4.401, 7.62, 5.086], [2.312, 8.982, 5.663], [0.42, 6.954, 6.8], [1.432, 8.06, 17.062], [8.428, 6.353, 7.298], [4.541, 3.334, 9.434], [5.656, 6.439, 7.109], [2.175, 5.963, 9.981], [4.059, 3.789, 7.961], [6.705, 1.936, 16.032], [3.611, 2.226, 10.165], [7.41, 3.325, 9.235], [4.502, 2.638, 5.57], [7.608, 0.792, 7.501], [0.862, 3.185, 7.498], [8.03, 2.126, 8.372], [5.597, 6.091, 10.545], [0.423, 9.92, 12.123], [0.9, 4.981, 9.894], [9.959, 5.845, 7.539], [2.048, 3.235, 6.397], [8.544, 0.451, 11.805], [10.395, 0.1, 7.934], [6.64, 6.811, 9.452], [1.39, 3.783, 8.924], [3.802, 5.15, 5.765], [4.426, 10.101, 9.713], [5.412, 0.875, 11.798], [8.996, 0.065, 7.072], [2.721, 6.408, 12.494], [4.94, 4.175, 15.162], [0.916, 9.347, 7.673], [2.866, 6.974, 11.016], [5.974, 2.605, 9.58], [4.784, 4.741, 10.226], [6.688, 1.162, 6.185], [2.107, 8.4, 10.922], [2.917, 7.122, 7.281], [6.475, 5.859, 11.858], [2.902, 4.431, 17.765], [3.454, 9.916, 18.171], [9.539, 9.951, 20.24], [7.279, 0.073, 24.864], [8.138, 2.953, 18.866], [1.531, 1.711, 18.086], [9.209, 5.849, 23.224], [2.099, 3.215, 20.149], [6.141, 3.071, 14.959], [10.473, 3.809, 22.483], [8.132, 7.815, 12.623], [3.222, 1.156, 19.319], [2.617, 6.368, 16.973], [10.829, 5.191, 19.926], [5.433, 9.129, 17.143], [5.969, 6.459, 20.194], [0.733, 2.214, 21.527], [5.806, 5.649, 23.734], [9.784, 7.291, 21.021], [6.061, 2.19, 21.994], [7.111, 1.913, 20.266], [4.119, 9.24, 23.692], [7.52, 10.274, 20.053], [10.851, 5.73, 21.961], [8.145, 7.427, 22.518], [3.916, 10.163, 20.729], [4.444, 2.175, 20.742], [4.238, 7.421, 21.32], [7.191, 4.65, 24.708], [3.963, 7.748, 16.015], [0.911, 7.35, 22.988], [6.039, 9.692, 23.674], [3.46, 8.426, 19.661], [7.176, 8.143, 20.752], [7.953, 2.516, 22.774], [6.762, 5.878, 21.971], [10.06, 2.536, 19.74], [1.447, 8.498, 20.208], [2.531, 2.312, 22.609], [4.538, 4.898, 20.062], [3.283, 0.384, 22.437], [6.604, 7.72, 23.844], [2.566, 6.756, 18.957], [0.481, 7.043, 19.097], [6.683, 2.769, 17.436], [6.924, 0.105, 22.057], [5.165, 3.936, 22.711], [10.546, -0.274, 16.9], [4.052, 6.38, 24.236], [3.452, 3.946, 21.52], [4.236, 2.125, 17.962], [10.422, 0.586, 18.778], [9.088, 9.106, 23.135], [10.432, 0.641, 22.579], [6.947, 4.85, 19.098], [9.444, 2.236, 24.814], [0.955, 3.076, 15.843], [2.38, 5.475, 22.202], [4.999, 1.126, 23.26], [1.0, 3.821, 18.348], [9.405, 3.592, 17.334], [8.721, 0.765, 23.695], [5.128, 7.568, 18.667], [10.749, 9.15, 21.826], [8.845, 3.892, 23.909], [8.51, 0.96, 18.407], [1.464, 0.612, 20.446], [6.195, 9.981, 18.725], [3.002, 7.508, 22.992], [1.998, 9.439, 22.74], [4.885, 3.921, 18.27], [3.837, 7.131, 14.069], [2.612, 0.787, 15.86], [9.671, 2.976, 15.507], [9.56, 7.987, 17.985], [7.149, 2.867, 12.473], [4.45, 7.239, 10.668], [9.855, 8.129, 15.321], [5.2, 4.96, 16.582], [2.103, 3.985, 14.698], [5.91, 0.52, 15.988], [7.938, 6.14, 16.722], [2.239, 5.812, 15.009], [6.911, 8.351, 16.294], [8.244, 1.78, 15.426], [8.058, 9.739, 14.521], [2.579, 8.896, 13.519], [6.819, 9.319, 11.012], [10.375, 6.662, 13.31]]}, "run_times": ["melt and quench of 2 cells with the learned potential PET-MAD, 64 runs (161 atoms): 2,061 to 5,702 s each on 4 vCPUs (AMD EPYC, Intel Xeon).", "r²SCAN relaxation, 128 runs (161 atoms): 118 to 1,322 s each on 16 vCPUs (AMD EPYC, Intel Xeon).", "HSE06 single point, 4 runs (161 atoms): 533 to 965 s each on 16 vCPUs (AMD EPYC, Intel Xeon)."]}